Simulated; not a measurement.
{"formula": "ZrMnSi2", "space_group": "Pbam", "property": "vacancy", "of": {"defect": "Si vacancy", "site": ["Si", "4h", 0.0361, 0.6168, 0.5], "charge": 0}, "method": {"name": "r²SCAN supercell, relaxed in a fixed cell", "program": "dft", "known_error": "In 25 pure metals the vacancy's energy was 0.3 eV from the measured one on average and up to 1.1 eV off; no alloy or metallic compound was checked, and of magnetic compounds only two oxides, whose O vacancies were 0.3 and 0.9 eV too high."}, "notes": ["It is in an antiferromagnetic supercell of 96 atoms that repeats every 9.1 Å.", "In the compound the chemical potential of Si is at most its element's, and wherever it is lower, the vacancy costs less by as much.", "An element's sites are numbered in the order in which the structure lists them.", "The remaining notes are on the crystal's structure and ground state.", "r²SCAN can give a metal moments that are too large, or that the real one lacks, and can choose the wrong order."], "caution": "The crystal's structure or ground state is in some doubt; see the notes after the results.", "values": {"formation_energy_with_its_atom_put_in_its_element_eV": 2.1, "the_same_with_no_atom_moved_eV": 2.2, "element_as": "Si (space group Fd-3m)", "change_of_net_moment_muB": 0.0}, "structure": {"cell": {"a": 9.148, "b": 9.911, "c": 7.875}, "sites": [["Zr", "4g", 0.1674, 0.1795, 0], ["Zr", "8i", 0.1736, 0.4525, 0.2468], ["Mn", "4e", 0, 0, 0.2428], ["Mn", "8i", 0.0859, 0.7505, 0.2532], ["Si", "4g", 0.0395, 0.6179, 0], ["Si", "4g", 0.125, 0.8932, 0], ["Si", "4h", 0.0361, 0.6168, 0.5], ["Si", "4h", 0.1054, 0.9049, 0.5], ["Si", "8i", 0.1619, 0.1799, 0.3505]], "relaxed_in": "r²SCAN", "starting_structure": "a calculated one from the Materials Project"}, "ground_state": {"method": "r²SCAN", "program": "dft", "energy_above_hull_meV_per_atom": 8, "magnetic_order": "antiferromagnetic"}, "notes_on_the_results": {"notes": ["Of the sites that DFT relaxed, the cheapest is Si3.", "Relaxing moves the nearest atoms: 2 Mn by 0.03 Å inwards; 1 Si by 0.17 Å inwards; 4 Zr by 0.02 Å outwards.", "A learned potential (PET-OMat) gave DFT its first guesses, and found no other low minimum by pushing the atoms around this vacancy. Also relaxed: another Si3, 0.01 eV higher (its largest move is Si's 0.13 Å); Si4, 0.24 eV higher (its largest move is Si's 0.09 Å); another Si4, 0.27 eV higher (its largest move is Si's 0.07 Å); Si5, 0.48 eV higher; another Si5, 0.58 eV higher; Si1, 0.90 eV higher; another Si1, 0.94 eV higher. Part of that comparison is only on the relaxation's coarser k-points. Further sites were relaxed only with that potential, which puts Si2 and another Si2 higher, though it can misrank them.", "The remaining notes are on the crystal's structure and ground state.", "In its magnetic order, a distortion shifts atoms by up to 0.02 Å, which is averaged out in the structure that is given."]}, "run_times": {"this_property": ["The learned potential PET-OMat, relaxations of a supercell with a vacancy (95 atoms, 10 defect positions): 87 s on 16 vCPUs (AMD EPYC).", "r²SCAN relaxation in a fixed cell, 9 runs (16 k-points, spin-polarised): from 1.8 min (96 atoms, 4 steps) to 7.5 min (95 atoms, 5 steps) on 16 vCPUs, summing to 33 min.", "r²SCAN single point, 12 runs (spin-polarised): from 75 s (96 atoms, 16 k-points) to 9.0 min (95 atoms, 120 k-points) on 16 vCPUs (AMD EPYC), summing to 40 min.", "Together these used 20 vCPU-hours.", "Its runs, timed or not, include those on the perfect crystal, but not any shared ones behind its element's energy."]}}